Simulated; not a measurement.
{"formula": "RbCr2Cl6", "space_group": "P-31m", "property": "Bader charges", "method": {"name": "r²SCAN+U+rVV10 (U = 1 eV on Cr), with Bader's analysis of the density", "program": "our DFT code", "known_error": "In our tests on over 100 crystals, our DFT code's and VASP's mean charges of an element differed by 0.01 e in the median, and by about 0.3 e at most, in perchlorates, where our DFT code's match a calculation with all the electrons."}, "notes": ["A Bader charge is not an oxidation state: in a salt it's usually smaller, and in an alloy it also counts how the atoms share the space.", "Our own script averages the atoms' charges, and gives any maximum of the density on a bond between two like atoms of a non-metal or metalloid to those atoms.", "The remaining notes are on the crystal's structure and ground state.", "In our tests on five chlorides and bromides, the gap in r²SCAN with a U was up to 1.5 eV too narrow.", "r²SCAN+U+rVV10 can choose the wrong magnetic order, or give one to a crystal that really has none."], "caution": "The crystal's structure or ground state is in some doubt; see the notes after the results.", "values": {"mean_charges_e": {"Rb": 0.89, "Cr": 1.55, "Cl": -0.67}, "mean_basin_volumes_Å3": {"Rb": 28.5, "Cr": 10.1, "Cl": 30.2}}, "structure": {"cell": {"a": 6.308, "c": 7.226}, "sites": [["Rb", "1a", 0, 0, 0], ["Cr", "2d", "1/3", "2/3", 0.5], ["Cl", "6k", 0.3689, 0, 0.3104]], "relaxed_in": "r²SCAN+U+rVV10 (U = 1 eV on Cr)", "starting_structure": "a calculated one from the Alexandria database"}, "ground_state": {"method": "r²SCAN+U+rVV10", "program": "our DFT code", "energy_above_hull_meV_per_atom": 52, "magnetic_order": "ferromagnetic", "kind_of_order_is_decided_in_this_method": false}, "notes_on_the_results": {"notes": ["The basins leave out 8% of the cell, where the density is under 0.001 electrons per bohr³.", "The remaining notes are on the crystal's structure and ground state.", "The magnetic order is undecided, since the lowest states are too close to rank with confidence.", "In its magnetic order, a distortion strains the crystal by up to 1.5% and shifts atoms by up to 0.08 Å, which is averaged out in the structure that is given."]}, "run_times": {"this_property": ["Our DFT code, r²SCAN+U+rVV10 single point with Bader charges (9 atoms, 160 k-points, spin-polarised): 25 s on 16 vCPUs (Intel Xeon)."]}}